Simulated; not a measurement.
{"formula": "CsKAu2Te2", "space_group": "P-3m1", "property": "plasma frequency and Fermi velocity", "method": {"name": "r²SCAN+rVV10", "program": "The DFT code and BoltzTraP2 26.3.1", "known_error": "In our tests on 28 metals, its plasma frequencies missed the measured ones by 13% in the median and were mostly too high, most of all in the magnets Fe and FeSn, at 1.7 and 2.6 times the measured."}, "caution": "Some of these results are doubtful; see the notes after them.", "structure": {"cell": {"a": 4.711, "c": 10.295}, "sites": [["Cs", "1a", 0, 0, 0], ["K", "1b", 0, 0, 0.5], ["Au", "2d", "1/3", "2/3", 0.2714], ["Te", "2d", "1/3", "2/3", 0.7301]], "relaxed_in": "r²SCAN+rVV10", "starting_structure": "a calculated one from the Alexandria database"}, "values": {"plasma_frequency_eV": null, "rms_fermi_velocity_1e5_m_per_s": null, "resistivity_times_mean_free_path_1e-16_ohm_m2": null}, "ground_state": {"method": "r²SCAN+rVV10", "program": "dft", "energy_above_hull_meV_per_atom": 12, "magnetic_order": "none"}, "notes_on_the_results": {"notes": ["The sums over the Fermi surface are at 300 K, without spin–orbit coupling. The plasma frequency is Drude's, unscreened. All electrons are taken to have one mean free path λ, which isn't calculated. Correlations that make electrons heavier are left out. The figures below failed a check, so they are only a guide, and aren't given as values.", "The plasma frequency is 0.77 eV in the ab plane and 0.07 along c, with a root mean square of 0.63. The root-mean-square velocity is 4.74 × 10⁵ m/s. On their own k-mesh, these sums have 0.023 states per eV and atom at the Fermi level.", "The resistivity times λ is 487 × 10⁻¹⁶ Ω m² in the ab plane and 16000 along c, with a harmonic mean of 719. A product of over 999 isn't given as a value, since it is only rough, and the k-mesh's noise can make it far too low.", "With under 0.02 states per eV and atom at the Fermi level the sums are unsure, since the k-meshes may miss or misjudge such small pockets of carriers.", "A plasma frequency under 0.2 eV may be mostly the k-mesh's noise.", "A check of the slopes at some points suggests that the interpolation makes the plasma frequency about 4% too low.", "The remaining notes are on the crystal's structure and ground state.", "The ground state's bands, in r²SCAN+rVV10, touch or overlap only slightly, and that functional can close a real gap."]}, "run_times": {"this_property": ["r²SCAN+rVV10 single point with band energies (6 atoms, 243 k-points, bands at 54 k-points): 26 s on 4 vCPUs (Intel Xeon).", "r²SCAN+rVV10 single point with band energies, 22 runs (6 atoms, 243 k-points): from 8 s (bands at 320 k-points) to 84 s (bands at 1,963 k-points) on 16 vCPUs, summing to 11 min.", "BoltzTraP2, band interpolation and Boltzmann transport, 5 runs (6 atoms, 6 bands): from 4 s (54 irreducible k-points) to 26 s (2,114 irreducible k-points) on 4 vCPUs (AMD EPYC), summing to 45 s.", "BoltzTraP2, band interpolation and Boltzmann transport, 2 runs (6 atoms, 6 bands): 3.0 min (6,341 irreducible k-points) and 15 min (13,742 irreducible k-points) on 32 vCPUs.", "Together these used 13 vCPU-hours."]}}